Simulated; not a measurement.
{"formula": "AgMnCl3", "space_group": "R-3", "property": "altermagnetism and spin splitting", "method": {"name": "r²SCAN+U (U = 1.7 eV on Mn)", "program": "dft", "known_error": "Its classing of a given order agreed with a second analysis for all 137 antiferromagnets in our tests, so it is as sure as the calculated order and structure."}, "notes": ["The remaining notes are on the crystal's structure and ground state.", "In our tests on five chlorides and bromides, the gap in r²SCAN with a U was up to 1.5 eV too narrow.", "r²SCAN+U can choose the wrong magnetic order, or give one to a crystal that really has none."], "structure": {"cell": {"a": 6.594, "c": 18.2}, "sites": [["Ag", "6c", 0, 0, 0.1384], ["Mn", "6c", 0, 0, 0.3392], ["Cl", "18f", 0.0094, 0.3709, 0.9204]], "relaxed_in": "r²SCAN+U (U = 1.7 eV on Mn)", "starting_structure": "a calculated one, made by putting other elements into a structure from the Materials Project or the Crystallography Open Database and relaxing it with the learned potential PET-OMat"}, "values": {"is_altermagnet": false, "largest_spin_moment_within_a_sphere_μB": 4.5}, "ground_state": {"method": "r²SCAN+U", "program": "dft", "energy_above_hull_meV_per_atom": 7, "magnetic_order": "antiferromagnetic"}, "notes_on_the_results": {"notes": ["In the calculated order, spins are parallel out to 3.81 Å, and opposed in all of the Mn–Mn pairs at 5.85 Å and in none at 6.59 Å. The real crystal's pattern can be another.", "It isn't an altermagnet, since a translation takes one spin's atoms to the other's, which makes the two spins' bands the same at every k-point. None of the orders that were searched is one."]}}